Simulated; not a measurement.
{"material": "β-Al₀.₂₅Ga₁.₇₅O₃/β-Ga₂O₃ on β-Al₀.₇₅In₀.₂₅GaO₃(−201)", "family": "junctions of β-Ga₂O₃'s alloys", "design": {"substrate": "beta-Al0.75In0.25GaO3", "face": "-201", "first": "beta-Al0.25Ga1.75O3", "second": "beta-Ga2O3"}, "junction": "β-Al₀.₂₅Ga₁.₇₅O₃/β-Ga₂O₃ on β-Al₀.₇₅In₀.₂₅GaO₃(−201)", "structure": "β-gallia", "substrate": "β-Al₀.₇₅In₀.₂₅GaO₃", "face": "(−201)", "method": {"program": "dft", "version": "0.2.0 for most permittivities and relaxations of superlattices", "settings": "PAW at 520 eV. Each layer is relaxed in r²SCAN as a strained bulk crystal. Its band edges are those of a dielectric-dependent hybrid, which is PBE0 with its share of exact exchange set once to the inverse of the layer's electronic permittivity in r²SCAN. r²SCAN adds the shifts from a finer k-mesh and from spin–orbit coupling. The potentials at the atoms of an r²SCAN superlattice line up the two layers, whose middles are held while the interfaces relax, and the barriers are the mean of its two interfaces'."}, "check_against_measurements": {"summary": "The barrier for electrons was compared with 10 measured junctions of β-(Al,Ga)₂O₃ on β-Ga₂O₃ (Bhuiyan et al., 2020, 2021 and 2023; Wakabayashi et al., 2018), each a valence offset from photoemission plus measured gaps, with up to 52% Al, which was rounded to eighths. Its mean error was 0.07 eV in a value and 0.12 eV in a change between two junctions, but nine of the ten come from one laboratory and are uncertain by 0.15 to 0.2 eV, and four are on (100), which isn't offered here since its calculated value depends by up to 0.2 eV on where the alloy's cell is cut. The barrier for holes, on which the type of alignment rests, failed its check, and the face's effect, alloys with In or more Al, other substrates and the gaps are unchecked.", "properties": {"barrier for electrons": {"bar": "met", "least_change_taken_as_resolved": "0.2 eV"}}, "failed": {"barrier for holes": "an error in a change of 0.133 eV, against a bar of 0.06 and 0.125 for predicting no change"}}, "warnings": "An alloy is one small ordered cell, the interfaces are undoped, and the atoms don't vibrate. Whether a layer could be grown, or would relax its strain, separate or take another structure, is untested.", "definitions": "The barrier for electrons is the second layer's conduction edge less the first's, and that for holes is the first's valence edge less the second's. Of the four methods, the last is the result, and the only one that the check against measurements speaks of. The substrate only sets the lattice in the plane. Strain is positive under tension, against a lattice that in an alloy is interpolated linearly between calculated ones.", "barriers_from_the_first_layer_into_the_second_eV": {"r²SCAN": {"electrons": -0.156, "holes": 0.031}, "HSE06": {"electrons": -0.143, "holes": 0.029}, "dielectric-dependent hybrid": {"electrons": -0.171, "holes": -0.019}, "that hybrid with spin–orbit coupling": {"electrons": -0.171, "holes": -0.019}}, "calculated_alignment": "between straddling and staggered, as one barrier is under 0.1 eV", "layers": [{"material": "β-Al₀.₂₅Ga₁.₇₅O₃", "is_an_ordered_model_of_an_alloy": true, "strains_along_the_cell_vectors_in_the_plane_percent": [0.82, 0.46], "principal_strains_in_the_plane_percent": [0.46, 0.82], "strain_along_the_growth_percent": -0.53, "mean_bonds_A": {"Al–O": 1.95, "Ga–O": 2.0, "Ga–O in tetrahedra": 1.847}, "electronic_permittivity_r2scan": 3.67, "share_of_exact_exchange": 0.272, "orbitals_of_the_edges_r2scan": {"valence": {"O 2p": 0.984, "Ga 3d": 0.011}, "conduction": {"O 2s": 0.313, "O 2p": 0.026, "Al 3s": 0.04, "Ga 4s": 0.609, "Ga 4p": 0.011}}, "gap_eV": {"r²SCAN": 3.137, "HSE06": 4.276, "dielectric-dependent hybrid": 5.228, "that hybrid with spin–orbit coupling": 5.228}, "structure_before_relaxing_A": {"symbols": ["O", "O", "O", "O", "O", "O", "O", "O", "O", "O", "O", "O", "Al", "Ga", "Ga", "Ga", "Ga", "Ga", "Ga", "Ga"], "cell": [[14.788229, 0.0, 0.0], [0.0, 3.037, 0.0], [3.399371, 0.0, 4.6534]], "positions": [[3.296027, 0.0, 1.009788], [10.690141, 1.5185, 1.009788], [13.096032, 0.0, 1.023748], [5.701918, 1.5185, 1.023748], [8.235795, 0.0, 1.233151], [15.629909, 1.5185, 1.233151], [9.951805, 0.0, 3.420249], [2.55769, 1.5185, 3.420249], [5.091567, 0.0, 3.629652], [12.485681, 1.5185, 3.629652], [14.891572, 0.0, 3.643612], [7.497458, 1.5185, 3.643612], [5.048394, 0.0, 0.02792], [12.442508, 1.5185, 0.02792], [13.139205, 0.0, 4.625479], [5.745091, 1.5185, 4.625479], [14.766046, 0.0, 1.791559], [7.371931, 1.5185, 1.791559], [3.421554, 0.0, 2.861841], [10.815668, 1.5185, 2.861841]]}, "structure_after_relaxing_A": {"symbols": ["O", "O", "O", "O", "O", "O", "O", "O", "O", "O", "O", "O", "Al", "Ga", "Ga", "Ga", "Ga", "Ga", "Ga", "Ga"], "cell": [[14.788229, 0.0, 0.0], [0.0, 3.037, 0.0], [3.436001, 0.0, 4.64678]], "positions": [[3.380819, 0.0, 0.991091], [10.691276, 1.5185, 1.023102], [13.128271, 0.0, 1.014376], [5.702757, 1.5185, 0.958062], [8.220739, -0.0, 1.228614], [15.669484, 1.5185, 1.217229], [9.917589, -0.0, 3.462056], [2.598518, 1.5185, 3.41911], [5.143728, 0.0, 3.616416], [12.470716, 1.5185, 3.631827], [14.906533, -0.0, 3.640834], [7.55881, 1.5185, 3.651403], [5.049034, -0.0, 0.01029], [12.44419, 1.5185, 0.019978], [13.147864, -0.0, 4.638815], [5.815016, 1.5185, 4.630472], [14.793649, 0.0, 1.779007], [7.343754, 1.5185, 1.787535], [3.471185, 0.0, 2.856942], [10.788369, 1.5185, 2.890637]]}}, {"material": "β-Ga₂O₃", "is_an_ordered_model_of_an_alloy": false, "strains_along_the_cell_vectors_in_the_plane_percent": [0.35, -0.07], "principal_strains_in_the_plane_percent": [-0.07, 0.35], "strain_along_the_growth_percent": -0.14, "mean_bonds_A": {"Ga–O": 1.999, "Ga–O in tetrahedra": 1.845}, "electronic_permittivity_r2scan": 3.77, "share_of_exact_exchange": 0.265, "orbitals_of_the_edges_r2scan": {"valence": {"O 2p": 0.986, "Ga 4p": 0.005, "Ga 3d": 0.007}, "conduction": {"O 2s": 0.318, "O 2p": 0.009, "Ga 4s": 0.661, "Ga 4p": 0.012}}, "gap_eV": {"r²SCAN": 3.012, "HSE06": 4.162, "dielectric-dependent hybrid": 5.038, "that hybrid with spin–orbit coupling": 5.038}, "structure_before_relaxing_A": {"symbols": ["O", "O", "O", "O", "O", "O", "O", "O", "O", "O", "O", "O", "Ga", "Ga", "Ga", "Ga", "Ga", "Ga", "Ga", "Ga"], "cell": [[14.788229, 0.0, 0.0], [0.0, 3.037, 0.0], [3.423715, 0.0, 4.686728]], "positions": [[3.30131, 0.0, 1.01702], [10.695424, 1.5185, 1.01702], [13.101388, 0.0, 1.03108], [5.707274, 1.5185, 1.03108], [8.242246, 0.0, 1.241983], [15.63636, 1.5185, 1.241983], [9.969698, 0.0, 3.444745], [2.575584, 1.5185, 3.444745], [5.110556, 0.0, 3.655648], [12.50467, 1.5185, 3.655648], [14.910634, 0.0, 3.669708], [7.51652, 1.5185, 3.669708], [5.04854, 0.0, 0.02812], [12.442654, 1.5185, 0.02812], [13.163404, 0.0, 4.658608], [5.769289, 1.5185, 4.658608], [14.775418, 0.0, 1.80439], [7.381304, 1.5185, 1.80439], [3.436525, 0.0, 2.882338], [10.83064, 1.5185, 2.882338]]}, "structure_after_relaxing_A": {"symbols": ["O", "O", "O", "O", "O", "O", "O", "O", "O", "O", "O", "O", "Ga", "Ga", "Ga", "Ga", "Ga", "Ga", "Ga", "Ga"], "cell": [[14.788229, 0.0, 0.0], [0.0, 3.037, 0.0], [3.429215, 0.0, 4.684155]], "positions": [[3.309024, -0.0, 1.016446], [10.703138, 1.5185, 1.016446], [13.114088, -0.0, 1.026597], [5.719974, 1.5185, 1.026597], [8.245161, -0.0, 1.233281], [15.639276, 1.5185, 1.233281], [9.972282, -0.0, 3.450875], [2.578168, 1.5185, 3.450875], [5.103355, -0.0, 3.657558], [12.49747, 1.5185, 3.657558], [14.90842, -0.0, 3.667709], [7.514305, 1.5185, 3.667709], [5.05535, -0.0, 0.013711], [12.449465, 1.5185, 0.013711], [13.162093, -0.0, 4.670444], [5.767979, 1.5185, 4.670444], [14.775516, -0.0, 1.804776], [7.381401, 1.5185, 1.804776], [3.441928, -0.0, 2.879379], [10.836042, 1.5185, 2.879379]]}}], "superlattice": {"thicknesses_A": {"β-Al₀.₂₅Ga₁.₇₅O₃": 13.9, "β-Ga₂O₃": 14.1}, "atoms_held": [1, 4, 7, 10, 13, 16, 19, 22, 25, 28, 31, 34, 37, 40, 43, 46, 49, 52, 55, 58, 61, 64, 67, 70, 73, 76, 79, 82, 85, 88, 91, 94, 97, 100, 103, 106, 109, 112, 115, 118], "structure_before_relaxing_A": {"symbols": ["O", "O", "O", "O", "O", "O", "O", "O", "O", "O", "O", "O", "O", "O", "O", "O", "O", "O", "O", "O", "O", "O", "O", "O", "O", "O", "O", "O", "O", "O", "O", "O", "O", "O", "O", "O", "Al", "Al", "Al", "Ga", "Ga", "Ga", "Ga", "Ga", "Ga", "Ga", "Ga", "Ga", "Ga", "Ga", "Ga", "Ga", "Ga", "Ga", "Ga", "Ga", "Ga", "Ga", "Ga", "Ga", "O", "O", "O", "O", "O", "O", "O", "O", "O", "O", "O", "O", "O", "O", "O", "O", "O", "O", "O", "O", "O", "O", "O", "O", "O", "O", "O", "O", "O", "O", "O", "O", "O", "O", "O", "O", "Ga", "Ga", "Ga", "Ga", "Ga", "Ga", "Ga", "Ga", "Ga", "Ga", "Ga", "Ga", "Ga", "Ga", "Ga", "Ga", "Ga", "Ga", "Ga", "Ga", "Ga", "Ga", "Ga", "Ga"], "cell": [[14.788229, 0.0, 0.0], [0.0, 3.037, 0.0], [5.807419, 0.0, 27.992805]], "positions": [[3.380819, 0.0, 0.991091], [6.81682, 0.0, 5.637871], [10.252821, 0.0, 10.284651], [10.691276, 1.5185, 1.023102], [14.127277, 1.5185, 5.669882], [2.775049, 1.5185, 10.316662], [13.128271, 0.0, 1.014376], [1.776043, 0.0, 5.661156], [5.212044, 0.0, 10.307936], [5.702757, 1.5185, 0.958062], [9.138758, 1.5185, 5.604842], [12.574759, 1.5185, 10.251622], [8.220739, 0.0, 1.228614], [11.65674, 0.0, 5.875394], [15.092741, 0.0, 10.522174], [0.881255, 1.5185, 1.217229], [4.317256, 1.5185, 5.864009], [7.753257, 1.5185, 10.510789], [9.917589, 0.0, 3.462056], [13.35359, 0.0, 8.108836], [16.789591, 0.0, 12.755616], [2.598518, 1.5185, 3.41911], [6.034519, 1.5185, 8.06589], [9.47052, 1.5185, 12.71267], [5.143728, 0.0, 3.616416], [8.579729, 0.0, 8.263196], [12.01573, 0.0, 12.909976], [12.470716, 1.5185, 3.631827], [15.906717, 1.5185, 8.278607], [4.554489, 1.5185, 12.925387], [14.906533, 0.0, 3.640834], [3.554305, 0.0, 8.287614], [6.990306, 0.0, 12.934394], [7.55881, 1.5185, 3.651403], [10.994811, 1.5185, 8.298183], [14.430812, 1.5185, 12.944963], [5.049034, 0.0, 0.01029], [8.485035, 0.0, 4.65707], [11.921036, 0.0, 9.30385], [12.44419, 1.5185, 0.019978], [1.091962, 1.5185, 4.666758], [4.527963, 1.5185, 9.313538], [13.147864, 0.0, 4.638815], [16.583865, 0.0, 9.285595], [5.231637, 0.0, 13.932375], [5.815016, 1.5185, 4.630472], [9.251017, 1.5185, 9.277252], [12.687018, 1.5185, 13.924032], [14.793649, 0.0, 1.779007], [3.441421, 0.0, 6.425787], [6.877422, 0.0, 11.072567], [7.343754, 1.5185, 1.787535], [10.779755, 1.5185, 6.434315], [14.215756, 1.5185, 11.081095], [3.471185, 0.0, 2.856942], [6.907186, 0.0, 7.503722], [10.343187, 0.0, 12.150502], [10.788369, 1.5185, 2.890637], [14.22437, 1.5185, 7.537417], [2.872142, 1.5185, 12.184197], [13.617027, 0.0, 14.956786], [17.046242, 0.0, 19.640941], [5.687228, 0.0, 24.325096], [6.222912, 1.5185, 14.956786], [9.652127, 1.5185, 19.640941], [13.081342, 1.5185, 24.325096], [8.633862, 0.0, 14.966937], [12.063077, 0.0, 19.651092], [15.492292, 0.0, 24.335247], [16.027977, 1.5185, 14.966937], [4.668963, 1.5185, 19.651092], [8.098178, 1.5185, 24.335247], [3.764935, 0.0, 15.173621], [7.19415, 0.0, 19.857776], [10.623365, 0.0, 24.541931], [11.15905, 1.5185, 15.173621], [14.588265, 1.5185, 19.857776], [18.01748, 1.5185, 24.541931], [5.492056, 0.0, 17.391215], [8.921271, 0.0, 22.07537], [12.350486, 0.0, 26.759525], [12.886171, 1.5185, 17.391215], [16.315386, 1.5185, 22.07537], [19.744601, 1.5185, 26.759525], [15.411358, 0.0, 17.597898], [18.840573, 0.0, 22.282053], [7.481559, 0.0, 26.966208], [8.017244, 1.5185, 17.597898], [11.446459, 1.5185, 22.282053], [14.875674, 1.5185, 26.966208], [10.428194, 0.0, 17.608049], [13.857409, 0.0, 22.292204], [17.286624, 0.0, 26.976359], [17.822308, 1.5185, 17.608049], [6.463294, 1.5185, 22.292204], [9.892509, 1.5185, 26.976359], [15.363353, 0.0, 13.954051], [4.004339, 0.0, 18.638206], [7.433554, 0.0, 23.322361], [7.969239, 1.5185, 13.954051], [11.398454, 1.5185, 18.638206], [14.827669, 1.5185, 23.322361], [8.681867, 0.0, 18.610784], [12.111082, 0.0, 23.294939], [15.540297, 0.0, 27.979094], [16.075982, 1.5185, 18.610784], [19.505197, 1.5185, 23.294939], [8.146183, 1.5185, 27.979094], [10.29529, 0.0, 15.745116], [13.724505, 0.0, 20.429271], [17.15372, 0.0, 25.113426], [17.689404, 1.5185, 15.745116], [6.33039, 1.5185, 20.429271], [9.759605, 1.5185, 25.113426], [13.749931, 0.0, 16.819719], [17.179146, 0.0, 21.503874], [5.820132, 0.0, 26.188029], [6.355816, 1.5185, 16.819719], [9.785031, 1.5185, 21.503874], [13.214246, 1.5185, 26.188029]]}, "structure_after_relaxing_A": {"symbols": ["O", "O", "O", "O", "O", "O", "O", "O", "O", "O", "O", "O", "O", "O", "O", "O", "O", "O", "O", "O", "O", "O", "O", "O", "O", "O", "O", "O", "O", "O", "O", "O", "O", "O", "O", "O", "Al", "Al", "Al", "Ga", "Ga", "Ga", "Ga", "Ga", "Ga", "Ga", "Ga", "Ga", "Ga", "Ga", "Ga", "Ga", "Ga", "Ga", "Ga", "Ga", "Ga", "Ga", "Ga", "Ga", "O", "O", "O", "O", "O", "O", "O", "O", "O", "O", "O", "O", "O", "O", "O", "O", "O", "O", "O", "O", "O", "O", "O", "O", "O", "O", "O", "O", "O", "O", "O", "O", "O", "O", "O", "O", "Ga", "Ga", "Ga", "Ga", "Ga", "Ga", "Ga", "Ga", "Ga", "Ga", "Ga", "Ga", "Ga", "Ga", "Ga", "Ga", "Ga", "Ga", "Ga", "Ga", "Ga", "Ga", "Ga", "Ga"], "cell": [[14.788229, 0.0, 0.0], [0.0, 3.037, 0.0], [5.807419, 0.0, 27.992805]], "positions": [[3.384882, -0.0, 0.977067], [6.81682, 0.0, 5.637871], [10.250159, 0.0, 10.283977], [10.689547, 1.5185, 1.017014], [14.127277, 1.5185, 5.669882], [2.781362, 1.5185, 10.304545], [13.126414, 0.0, 1.010188], [1.776043, 0.0, 5.661156], [5.209557, 0.0, 10.310156], [5.712064, 1.5185, 0.94519], [9.138758, 1.5185, 5.604842], [12.570929, 1.5185, 10.247845], [8.223409, -0.0, 1.221043], [11.65674, 0.0, 5.875394], [15.095374, -0.0, 10.527056], [0.8838, 1.5185, 1.212179], [4.317256, 1.5185, 5.864009], [7.750731, 1.5185, 10.50748], [9.916625, 0.0, 3.459307], [13.35359, 0.0, 8.108836], [16.8468, -0.0, 12.731975], [2.599117, 1.5185, 3.414579], [6.034519, 1.5185, 8.06589], [9.46205, 1.5185, 12.71098], [5.140937, 0.0, 3.611918], [8.579729, 0.0, 8.263196], [11.990962, 0.0, 12.924245], [12.468267, 1.5185, 3.631159], [15.906717, 1.5185, 8.278607], [4.587313, 1.5185, 12.927206], [14.906141, 0.0, 3.637634], [3.554305, 0.0, 8.287614], [7.002608, -0.0, 12.933588], [7.55793, 1.5185, 3.648445], [10.994811, 1.5185, 8.298183], [14.382259, 1.5185, 12.937632], [5.058992, -0.0, -0.000209], [8.485035, 0.0, 4.65707], [11.918223, 0.0, 9.300898], [12.441927, 1.5185, 0.01323], [1.091962, 1.5185, 4.666758], [4.529749, 1.5185, 9.30665], [13.147436, 0.0, 4.635494], [16.583865, 0.0, 9.285595], [5.252916, -0.0, 13.937756], [5.812424, 1.5185, 4.625863], [9.251017, 1.5185, 9.277252], [12.649443, 1.5185, 13.944723], [14.794243, -0.0, 1.772589], [3.441421, 0.0, 6.425787], [6.876894, 0.0, 11.073488], [7.349176, 1.5185, 1.782983], [10.779755, 1.5185, 6.434315], [14.210481, 1.5185, 11.07363], [3.468752, 0.0, 2.845447], [6.907186, 0.0, 7.503722], [10.332571, 0.0, 12.149368], [10.787431, 1.5185, 2.884848], [14.22437, 1.5185, 7.537417], [2.919214, 1.5185, 12.164151], [13.612769, 0.0, 14.971156], [17.046242, 0.0, 19.640941], [5.690167, -0.0, 24.325963], [6.225287, 1.5185, 14.963162], [9.652127, 1.5185, 19.640941], [13.075189, 1.5185, 24.337616], [8.635859, -0.0, 14.970789], [12.063077, 0.0, 19.651092], [15.495078, -0.0, 24.33238], [16.019513, 1.5185, 14.979337], [4.668963, 1.5185, 19.651092], [8.102687, 1.5185, 24.338807], [3.76312, 0.0, 15.181574], [7.19415, 0.0, 19.857776], [10.62118, 0.0, 24.537385], [11.156056, 1.5185, 15.179058], [14.588265, 1.5185, 19.857776], [18.020244, 1.5185, 24.545186], [5.493511, -0.0, 17.39434], [8.921271, 0.0, 22.07537], [12.294262, 0.0, 26.784435], [12.885505, 1.5185, 17.395999], [16.315386, 1.5185, 22.07537], [19.7523, 1.5185, 26.760929], [15.413933, -0.0, 17.60261], [18.840573, 0.0, 22.282053], [7.505139, -0.0, 26.953239], [8.020054, 1.5185, 17.598954], [11.446459, 1.5185, 22.282053], [14.843444, 1.5185, 26.965022], [10.428643, -0.0, 17.611438], [13.857409, 0.0, 22.292204], [17.274239, 0.0, 26.97712], [17.823005, 1.5185, 17.611126], [6.463294, 1.5185, 22.292204], [9.940249, 1.5185, 26.983847], [15.353961, 0.0, 13.964634], [4.004339, 0.0, 18.638206], [7.436435, -0.0, 23.325576], [7.971669, 1.5185, 13.960803], [11.398454, 1.5185, 18.638206], [14.826251, 1.5185, 23.328754], [8.682373, -0.0, 18.614389], [12.111082, 0.0, 23.294939], [15.519593, 0.0, 27.974296], [16.078223, 1.5185, 18.615179], [19.505197, 1.5185, 23.294939], [8.18324, 1.5185, 27.958518], [10.29462, 0.0, 15.75182], [13.724505, 0.0, 20.429271], [17.154308, -0.0, 25.112449], [17.684356, 1.5185, 15.749533], [6.33039, 1.5185, 20.429271], [9.765292, 1.5185, 25.120785], [13.75204, -0.0, 16.831334], [17.179146, 0.0, 21.503874], [5.830085, -0.0, 26.189464], [6.357162, 1.5185, 16.82584], [9.785031, 1.5185, 21.503874], [13.168138, 1.5185, 26.208395]]}}, "run_times": ["r²SCAN relaxation of a strained layer in the DFT code, 2 runs (20 atoms): 19 to 23 s each on 16 vCPUs (AMD EPYC).", "r²SCAN bands and permittivity of a strained layer in the DFT code, 2 runs (20 atoms): 51 to 85 s each on 16 vCPUs (AMD EPYC).", "r²SCAN, HSE06, dielectric-dependent hybrid and spin–orbit levels of a strained layer in the DFT code, 2 runs (20 atoms): 39 to 97 s each on 16 vCPUs (AMD EPYC).", "r²SCAN relaxation of the superlattice (120 atoms): 62 s on 16 vCPUs (AMD EPYC)."]}